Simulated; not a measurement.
{"formula": "Bi2Fe4O9", "space_group": "Pbam", "property": "core-level binding energy in X-ray photoemission", "of": {"line": "Bi 4f7/2"}, "method": {"name": "HSE06 without the valence electrons' spin–orbit coupling, with a core electron taken out of one atom in a supercell of 60 atoms, and the valence electrons relaxed (ΔSCF)", "program": "dft", "known_error": "In our tests without moments, this calculation in HSE06 put 15 measured lines of elements past Ti too low by 0.4 to 2.8 eV, so only differences between one element's crystals should be set against measurements."}, "notes": ["The spins were started in the crystal's antiferromagnetic order, but without its U.", "Counted from the valence band's top, an energy tells as much of that top as of the atom's charge, and a spectrum that is counted from the Fermi level would lie higher.", "The energies are the calculation's own, with no measured line to set their scale. In the supercell, the DFT code's search for a lower state of the electrons was off. Satellites, vibrations and surfaces are left out.", "The remaining notes are on the crystal's structure and ground state.", "A non-collinear magnetic order, of which none was calculated, may be lower.", "In our tests on oxides, the gap in r²SCAN with a U missed measured ones by 0.5 eV on average, and was about as often too wide as too narrow.", "r²SCAN+U can choose the wrong magnetic order, or give one to a crystal that really has none."], "caution": "The crystal's structure or ground state is in some doubt; see the notes after the results.", "structure": {"cell": {"a": 8.036, "b": 8.462, "c": 6.036}, "sites": [["Bi", "4g", 0.1796, 0.3245, 0], ["Fe", "4e", 0, 0, 0.2592], ["Fe", "4h", 0.1474, 0.6638, 0.5], ["O", "2d", 0, 0.5, 0.5], ["O", "4g", 0.1503, 0.0692, 0], ["O", "4h", 0.134, 0.0931, 0.5], ["O", "8i", 0.1304, 0.7938, 0.2415]], "relaxed_in": "r²SCAN+U (U = 2.5 eV on Fe)", "starting_structure": "a measured one from the Crystallography Open Database"}, "values": {"binding_energy_from_the_valence_band_top_eV": 155.32, "counted_from": "the valence band's top"}, "ground_state": {"method": "r²SCAN+U", "program": "dft", "energy_above_hull_meV_per_atom": 0, "magnetic_order": "antiferromagnetic"}, "notes_on_the_results": {"notes": ["The same calculation in plain r²SCAN gives 157.55 eV. Part of that difference is the core's own, and alike in all of the element's crystals.", "The hole leaves the supercell charged. The DFT code adds 0.34 eV for its periodic images, with the electrons' permittivity of 6.0 to 6.6 that it gives in PBEsol+U.", "The remaining notes are on the crystal's structure and ground state.", "In its magnetic order, a distortion shifts atoms by up to 0.01 Å, which is averaged out in the structure that is given."]}, "run_times": {"this_property": ["HSE06 single point (60 atoms, 6 k-points, spin-polarised): 2.3 min on 16 vCPUs (AMD EPYC).", "PBEsol+U DFPT permittivity and Born charges with their ground state (60 atoms, 24 k-points, 96-point k-mesh for the field's response in a reduced basis, spin-polarised): 29 min on 32 vCPUs (AMD EPYC).", "pydefect, image-charge correction: 2 s on 4 vCPUs (AMD EPYC).", "HSE06 ΔSCF core-level binding energy from a ground state and a core-hole run (60 atoms, 6 k-points, spin-polarised): 22 min on 32 vCPUs (AMD EPYC).", "r²SCAN+U single point (60 atoms, 6 k-points, spin-polarised): 53 s on 4 vCPUs (AMD EPYC).", "r²SCAN single point (60 atoms, 6 k-points, spin-polarised): 56 s on 4 vCPUs (AMD EPYC).", "r²SCAN ΔSCF core-level binding energy from a ground state and a core-hole run (60 atoms, 6 k-points, spin-polarised): 82 s on 16 vCPUs (AMD EPYC).", "Together these used 28 vCPU-hours."]}}